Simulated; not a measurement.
{"material": "amorphous SiO₂/largely crystalline HfO₂ with an oxide layer of 50% In and 50% Nb", "family": "dipole layers between amorphous silica and largely crystalline hafnia", "design": {"dopant": "Nb", "codopant": "In", "share": 50}, "added_cations_1e14_per_cm2": {"In": 3.63, "Nb": 3.63}, "method": "Learned potentials made this structure. NEP89 quenched the two films, and PET-MAD relaxed them, and then, with every mass set to 25 u, melted the middle of the stack at 5000 K, held it at 3200 K for 4.5 ps, cooled it to 1400 K in 9 ps and then to 100 K, and relaxed it. r²SCAN at 500 eV (PAW, Γ point, dipole correction) then relaxed it for up to 12 steps, towards 0.12 eV/Å. Atoms tagged 0 stayed where the potentials put them, and those tagged 2 moved as one body. The undoped stacks' and crystalline oxides' values were calculated beforehand in the DFT code, with the same PAW files. A threshold shift is the vacuum step of a blank, which is the same stack with a layer of HfO₂, less this stack's.", "check_against_measurements": "This method missed its check: for six elements, differences between mean shifts were 0.32 V off, where 0.25 was allowed and predicting no change gives 0.44. That supports a large change's direction, and not its size. The other quantities are unchecked. No measured shift was compared for In. No measured shift was compared for Nb.", "limits": "There is no silicon channel, gate metal or fixed charge, and the layer was put at the interface by hand. The potentials have no explicit long-range electrostatics. PET-MAD's energies favour large dipoles more than r²SCAN's do, so it probably exaggerates differences between layers. The slab's free faces can set its gap. The melt's height is fixed by an assumed volume for each oxide, which the added thickness mostly repeats.", "note": "This is one small glass. Its step scatters from glass to glass by 0.6 to 1.2 V, depending on the layer, so only the mean of many is a prediction. A state's shares are as the DFT code divides it among the atoms, and another division would give other shares.", "zero_of_the_shifts": "The blank only adds HfO₂ to HfO₂, which should shift nothing, yet its vacuum step lies 0.26 ± 0.05 V from that of the stack with no layer, for an unknown cause. So the zero of these shifts is unsure by about that much, and those from the blank were mostly more negative than the measured ones. This layer's mean shift is negative from the blank and positive from the stack with no layer, so the calculation doesn't show which way it moves a threshold.", "threshold_shift_of_all_cells_V": {"mean": -0.036, "standard_error": 0.068, "cells": 126, "mean_from_the_stack_with_no_layer": 0.229}, "r2SCAN": {"vacuum_step_hafnia_less_silica_eV": -2.124, "slab_gap_eV": 3.647, "highest_filled_state_shares": {"O": 0.96, "Si": 0.03, "Hf": 0.0, "In": 0.01, "Nb": 0.0}, "lowest_empty_state_shares": {"O": 0.49, "Si": 0.01, "Hf": 0.06, "In": 0.35, "Nb": 0.09}, "threshold_shift_V": 0.228, "largest_force_left_eV_per_angstrom": 0.081, "dopants": {"In": {"effective_coordination_number": 4.57, "oxygen_bond_angstrom": 2.103, "share_of_its_oxygens_on_Si": 0.38, "share_of_its_oxygens_on_Hf": 0.31}, "Nb": {"effective_coordination_number": 4.31, "oxygen_bond_angstrom": 1.912, "share_of_its_oxygens_on_Si": 0.28, "share_of_its_oxygens_on_Hf": 0.33}}, "Si_O_Si_bridges": 43, "oxygens_on_one_Si": 10, "O_O_bonds": 0}, "structure_from_the_learned_potentials": {"cell_angstrom": [10.5, 10.5, 30.0], "elements": "O O O O Si Si O Si Si Si Si O O Si O O O O Si O O O Si O O O Si Si O Si Si Si Si O O O O Si O O O Si O Si O O O O Si O O O O O O Si Si O Si O O O O O Si O O O O Si O O Hf O O O O O O O O O O O O O O Hf O Hf O Hf O O Hf O O O O O Hf Hf O Hf O O O O O Hf O Hf Hf Hf O Hf O Hf O Hf O O O O O O Hf Hf Hf O Hf O O O Hf Hf Hf O O O O Hf Hf O O O In O O O Nb In In O O O O O O O O In Nb O O O Nb Nb", "tags": "111001101011111101001001001001000101011101111011100000110100111010100101112111121122211222112212121121212222222112221212121211122212112121121112111111111111111111111111", "positions_angstrom": [[0.971, 3.247, 10.732], [9.335, 7.9, 14.849], [3.973, 2.589, 16.991], [1.158, 9.436, 7.536], [10.282, 9.322, 8.342], [6.9, 6.429, 12.625], [4.359, 2.891, 14.299], [3.871, 9.848, 6.85], [9.637, 2.785, 14.452], [7.702, 5.45, 6.801], [3.479, 0.396, 9.61], [3.648, 7.081, 10.616], [1.359, 5.874, 11.22], [8.683, 8.718, 13.657], [4.89, 8.727, 12.89], [8.778, 2.761, 13.077], [6.388, 6.367, 6.602], [0.713, 0.655, 11.786], [8.786, 3.986, 9.194], [4.925, 8.612, 6.68], [10.162, 4.833, 9.38], [4.45, 1.598, 9.171], [5.206, 7.167, 7.363], [9.76, 9.251, 12.578], [5.641, 7.363, 8.928], [8.546, 9.056, 5.762], [4.438, 7.398, 13.708], [4.771, 2.083, 7.658], [7.656, 3.997, 6.067], [1.104, 4.728, 10.077], [1.164, 9.407, 5.924], [3.706, 4.853, 8.258], [9.131, 0.048, 6.165], [4.778, 4.958, 9.479], [3.899, 6.18, 7.322], [8.196, 3.521, 10.605], [9.299, 10.493, 7.794], [7.822, 3.688, 12.163], [5.434, 0.84, 12.76], [7.948, 5.205, 12.718], [9.624, 7.906, 7.881], [0.376, 9.58, 11.478], [3.042, 6.83, 13.102], [5.623, 2.3, 13.396], [3.894, 10.172, 10.988], [0.422, 7.996, 5.516], [2.02, 1.08, 9.679], [6.19, 6.332, 11.196], [5.051, 6.44, 10.104], [3.931, 3.467, 7.426], [6.352, 2.299, 7.526], [4.395, 0.877, 6.615], [0.125, 0.099, 5.458], [2.744, 9.601, 5.665], [6.641, 2.273, 14.672], [1.634, 1.818, 11.073], [9.46, 7.758, 6.246], [1.611, 8.513, 11.655], [7.792, 2.586, 6.872], [8.871, 6.288, 6.025], [7.675, 7.805, 12.784], [9.235, 4.033, 15.433], [5.665, 6.342, 13.699], [8.246, 1.367, 5.883], [4.31, 10.203, 12.539], [8.867, 2.793, 8.083], [0.676, 2.893, 14.105], [2.251, 5.004, 8.957], [7.91, 5.144, 8.407], [2.373, 7.078, 11.622], [3.472, 9.816, 8.438], [10.387, 9.402, 9.943], [2.151, 2.565, 19.206], [3.294, 9.339, 20.706], [1.544, 9.486, 24.539], [5.405, 0.132, 15.734], [2.909, 2.114, 11.995], [6.228, 4.254, 18.889], [8.833, 7.892, 18.87], [6.786, 5.987, 24.542], [5.841, 9.321, 20.512], [3.246, 6.0, 20.936], [1.858, 7.735, 22.722], [9.601, 9.49, 24.489], [9.598, 5.995, 24.496], [5.285, 5.08, 16.37], [3.142, 9.087, 17.464], [5.638, 0.738, 24.11], [4.388, 4.245, 22.529], [8.23, 5.991, 23.02], [3.314, 0.856, 19.045], [4.722, 7.624, 20.395], [4.388, 0.738, 22.524], [7.114, 4.24, 22.726], [7.408, 5.916, 19.068], [7.113, 0.739, 22.726], [6.237, 7.612, 18.517], [4.344, 5.998, 24.487], [6.144, 0.656, 18.928], [8.533, 5.921, 20.757], [5.642, 4.239, 24.114], [4.739, 0.658, 20.41], [7.112, 7.739, 22.728], [4.74, 4.244, 20.42], [1.861, 0.738, 22.722], [9.64, 0.739, 22.536], [9.6, 2.489, 24.491], [6.787, 9.489, 24.542], [1.859, 4.242, 22.716], [2.976, 9.487, 23.006], [4.345, 9.49, 24.479], [9.929, 0.791, 20.436], [2.087, 9.607, 19.046], [0.396, 0.737, 24.117], [9.64, 4.242, 22.537], [5.638, 7.738, 24.114], [8.786, 4.025, 18.799], [0.396, 4.238, 24.118], [3.314, 4.258, 18.984], [0.394, 7.736, 24.12], [0.624, 2.471, 20.606], [1.542, 5.984, 24.54], [8.528, 9.523, 20.854], [1.543, 2.491, 24.533], [5.862, 6.006, 20.628], [0.542, 5.996, 20.75], [7.245, 2.399, 19.127], [2.979, 5.989, 23.009], [8.228, 9.489, 23.018], [4.346, 2.49, 24.478], [9.96, 4.213, 20.495], [6.787, 2.489, 24.538], [6.919, 2.298, 17.053], [3.276, 2.557, 20.901], [8.23, 2.489, 23.016], [10.081, 7.837, 20.468], [2.977, 2.49, 23.004], [5.786, 2.461, 20.602], [8.533, 2.516, 20.873], [9.641, 7.736, 22.536], [0.569, 9.63, 20.604], [2.005, 5.943, 19.289], [7.382, 9.514, 19.096], [4.388, 7.738, 22.526], [8.398, 5.903, 17.239], [7.68, 9.738, 17.005], [9.598, 7.699, 16.828], [3.157, 10.442, 13.688], [9.33, 1.382, 15.389], [7.774, 9.977, 14.229], [5.381, 3.238, 16.188], [4.798, 7.004, 17.024], [3.48, 9.879, 15.682], [1.123, 7.767, 19.043], [0.297, 2.778, 17.111], [1.859, 0.841, 15.765], [4.2, 7.846, 15.26], [0.065, 9.559, 16.967], [6.25, 3.275, 12.289], [0.892, 0.827, 18.641], [8.678, 0.791, 18.881], [2.446, 2.005, 13.976], [0.265, 0.87, 16.694], [0.812, 4.315, 18.901], [3.709, 6.962, 18.731], [0.536, 6.002, 16.994], [7.178, 0.465, 15.715], [9.902, 4.542, 17.148]]}, "structure_after_r2SCAN": {"cell_angstrom": [10.5, 10.5, 30.0], "elements": "O O O O Si Si O Si Si Si Si O O Si O O O O Si O O O Si O O O Si Si O Si Si Si Si O O O O Si O O O Si O Si O O O O Si O O O O O O Si Si O Si O O O O O Si O O O O Si O O Hf O O O O O O O O O O O O O O Hf O Hf O Hf O O Hf O O O O O Hf Hf O Hf O O O O O Hf O Hf Hf Hf O Hf O Hf O Hf O O O O O O Hf Hf Hf O Hf O O O Hf Hf Hf O O O O Hf Hf O O O In O O O Nb In In O O O O O O O O In Nb O O O Nb Nb", "tags": "111001101011111101001001001001000101011101111011100000110100111010100101112111121122211222112212121121212222222112221212121211122212112121121112111111111111111111111111", "positions_angstrom": [[1.025, 3.218, 10.753], [9.362, 7.727, 14.835], [4.052, 2.448, 17.1], [1.158, 9.436, 7.536], [10.282, 9.322, 8.342], [6.936, 6.343, 12.606], [4.45, 2.756, 14.391], [3.871, 9.848, 6.85], [9.687, 2.658, 14.505], [7.702, 5.45, 6.801], [3.512, 0.376, 9.626], [3.702, 7.031, 10.67], [1.386, 5.836, 11.239], [8.731, 8.591, 13.661], [4.921, 8.639, 12.894], [8.872, 2.687, 13.097], [6.388, 6.367, 6.602], [0.729, 0.609, 11.829], [8.786, 3.986, 9.194], [4.925, 8.612, 6.68], [10.173, 4.801, 9.409], [4.45, 1.598, 9.171], [5.206, 7.167, 7.363], [9.808, 9.163, 12.603], [5.641, 7.363, 8.928], [8.546, 9.056, 5.762], [4.471, 7.312, 13.716], [4.771, 2.083, 7.658], [7.656, 3.997, 6.067], [1.125, 4.699, 10.089], [1.164, 9.407, 5.924], [3.706, 4.853, 8.258], [9.131, 0.048, 6.165], [4.795, 4.942, 9.462], [3.899, 6.18, 7.322], [8.224, 3.489, 10.617], [9.299, 10.493, 7.794], [7.889, 3.605, 12.191], [5.497, 0.737, 12.825], [7.98, 5.122, 12.745], [9.624, 7.906, 7.881], [0.4, 9.533, 11.486], [3.046, 6.787, 13.139], [5.717, 2.182, 13.476], [3.962, 10.155, 11.0], [0.422, 7.996, 5.516], [2.045, 1.031, 9.739], [6.264, 6.257, 11.159], [5.091, 6.411, 10.101], [3.931, 3.467, 7.426], [6.352, 2.299, 7.526], [4.395, 0.877, 6.615], [0.125, 0.099, 5.458], [2.744, 9.601, 5.665], [6.745, 2.139, 14.745], [1.655, 1.78, 11.122], [9.46, 7.758, 6.246], [1.65, 8.475, 11.639], [7.792, 2.586, 6.872], [8.871, 6.288, 6.025], [7.703, 7.724, 12.772], [9.24, 3.897, 15.482], [5.686, 6.245, 13.662], [8.246, 1.367, 5.883], [4.359, 10.123, 12.556], [8.867, 2.793, 8.083], [0.746, 2.803, 14.246], [2.251, 5.004, 8.957], [7.91, 5.144, 8.407], [2.404, 7.034, 11.643], [3.472, 9.816, 8.438], [10.397, 9.394, 9.951], [2.315, 2.386, 19.257], [3.457, 9.15, 20.78], [1.727, 9.303, 24.617], [5.478, 0.027, 15.793], [2.92, 2.072, 12.06], [6.333, 4.07, 18.968], [8.969, 7.722, 18.929], [6.969, 5.805, 24.62], [6.007, 9.135, 20.599], [3.412, 5.828, 21.015], [2.041, 7.552, 22.8], [9.785, 9.308, 24.567], [9.781, 5.812, 24.574], [5.365, 4.935, 16.436], [3.255, 8.941, 17.498], [5.822, 0.555, 24.188], [4.572, 4.062, 22.607], [8.414, 5.808, 23.098], [3.46, 0.674, 19.147], [4.871, 7.452, 20.464], [4.572, 0.555, 22.602], [7.297, 4.057, 22.804], [7.522, 5.735, 19.16], [7.296, 0.556, 22.804], [6.351, 7.45, 18.592], [4.528, 5.815, 24.565], [6.291, 0.48, 19.03], [8.693, 5.763, 20.832], [5.826, 4.056, 24.192], [4.896, 0.472, 20.498], [7.296, 7.557, 22.806], [4.881, 4.064, 20.501], [2.045, 0.555, 22.8], [9.824, 0.556, 22.614], [9.783, 2.306, 24.569], [6.97, 9.307, 24.62], [2.042, 4.059, 22.794], [3.16, 9.304, 23.084], [4.528, 9.308, 24.557], [10.082, 0.618, 20.491], [2.24, 9.428, 19.114], [0.579, 0.554, 24.195], [9.823, 4.059, 22.615], [5.821, 7.556, 24.192], [8.88, 3.904, 18.89], [0.58, 4.055, 24.195], [3.444, 4.088, 19.079], [0.577, 7.554, 24.198], [0.777, 2.304, 20.633], [1.726, 5.801, 24.618], [8.693, 9.348, 20.923], [1.726, 2.308, 24.611], [6.012, 5.834, 20.703], [0.704, 5.818, 20.841], [7.374, 2.228, 19.203], [3.162, 5.806, 23.086], [8.412, 9.307, 23.096], [4.529, 2.307, 24.556], [10.11, 4.048, 20.549], [6.97, 2.306, 24.616], [6.996, 2.136, 17.138], [3.425, 2.387, 20.97], [8.414, 2.306, 23.094], [10.223, 7.663, 20.527], [3.161, 2.308, 23.082], [5.936, 2.281, 20.693], [8.694, 2.337, 20.944], [9.824, 7.553, 22.614], [0.727, 9.46, 20.666], [2.15, 5.774, 19.384], [7.521, 9.333, 19.164], [4.571, 7.555, 22.604], [8.431, 5.756, 17.302], [7.759, 9.583, 17.07], [9.617, 7.555, 16.823], [3.207, 10.352, 13.715], [9.391, 1.236, 15.4], [7.836, 9.833, 14.291], [5.457, 3.092, 16.277], [4.899, 6.885, 17.064], [3.554, 9.764, 15.711], [1.254, 7.591, 19.106], [0.229, 2.597, 17.221], [1.965, 0.755, 15.868], [4.281, 7.73, 15.287], [0.096, 9.413, 16.925], [6.332, 3.157, 12.365], [1.042, 0.63, 18.674], [8.823, 0.622, 18.941], [2.508, 1.904, 14.038], [0.335, 0.726, 16.744], [0.935, 4.182, 18.926], [3.835, 6.814, 18.799], [0.552, 5.856, 16.959], [7.262, 0.327, 15.773], [9.946, 4.406, 17.177]]}, "run_times": ["melt and quench of 2 cells with the learned potential PET-MAD, 64 runs (168 atoms): 4,223 to 6,777 s each on 4 vCPUs (AMD EPYC).", "r²SCAN relaxation, 127 runs (168 atoms): 143 to 1,041 s each on 16 vCPUs (AMD EPYC, Intel Xeon).", "HSE06 single point, 4 runs (168 atoms): 606 to 761 s each on 16 vCPUs (AMD EPYC, Intel Xeon)."]}